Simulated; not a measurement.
{"formula": "SrYScTe4", "space_group": "P2/m", "property": "lattice thermal conductivity", "of": {"temperature_K": 600}, "method": {"name": "the phonons' Boltzmann equation with three-phonon, four-phonon and isotope scattering, and wave-like tunnelling between branches, on forces from r²SCAN+rVV10", "program": "The DFT code, phono3py 4.13 and FourPhonon 1.3, with our own scripts for the force constants", "known_error": "In our test of r²SCAN near 300 K on 44 crystals that are bonded in three dimensions, it lay typically 13% above single crystals' measured values and 50% above polycrystals', and one in ten was off by a factor of 2."}, "notes": ["Y and Sc are ordered here on sites with like surroundings, over which a real sample may mix them at random. The conductivity is the ordered model's. Scattering by disorder is left out, so the disordered alloy's may be several times lower, above all where it mixes unlike masses.", "The conductivity is a mean over directions, for the perfect lattice as it is at 0 K, whether or not that survives to this temperature.", "The force constants were fitted to the forces in 206 randomly displaced supercells, with Born charges found by perturbation theory with r²SCAN.", "The strongest bonds set the cubic forces' share, which says little of a loosely held atom.", "The carriers' medians are weighted by the heat that each mode carries, and that of the free path needn't be the product of the other two. These medians follow whichever modes still carry the heat, so more scattering can raise them.", "Branches are counted from the lowest at each wavevector.", "The phonons' mesh has 1,683 wavevectors, and a listed mode's share of the heat is that of all its equivalent wavevectors together. The modes nearest Γ also stand for the longer waves that the mesh misses, so their shares, and those of the lowest frequencies, depend on the mesh.", "Tunnelling between branches is in the conductivity, and is left out of the shares of the heat and of the medians.", "An element's sites are numbered in the order in which the structure lists them.", "Wavevectors q are in the reciprocal axes of the conventional cell.", "The values leave out spin–orbit coupling.", "The remaining notes are on the crystal's structure and ground state.", "Without spin–orbit coupling, a narrow gap in r²SCAN+rVV10 of a compound of Sb, Te, Hg or Tl can be too wide as well as too narrow.", "With spin–orbit coupling a gap in r²SCAN+rVV10 is usually too narrow, so it needn't be nearer the real one than the gap without."], "structure": {"cell": {"a": 7.324, "b": 4.351, "c": 7.895, "beta": 107.87}, "sites": [["Sr", "1a", 0, 0, 0], ["Y", "1f", 0, 0.5, 0.5], ["Sc", "1g", 0.5, 0, 0.5], ["Te", "2m", 0.2576, 0, 0.729], ["Te", "2n", 0.2764, 0.5, 0.2731]], "relaxed_in": "r²SCAN+rVV10", "starting_structure": "a calculated one, made by putting other elements into a structure from the Materials Project or the Crystallography Open Database and relaxing it with the learned potential PET-OMat"}, "values": {"conductivity_W_per_m_K": 1.6, "conductivity_by_axis_W_per_m_K": {"a": 1.8, "b": 1.9, "c": 1.2}, "principal_conductivities_W_per_m_K": [1.0, 1.8, 1.9], "isotopically_pure_conductivity_W_per_m_K": 1.6, "conductivity_in_100_nm_grains_W_per_m_K": 1.3, "conductivity_by_axis_within_one_100_nm_grain_W_per_m_K": {"a": 1.5, "b": 1.6, "c": 0.98}, "frequency_below_which_heat_is_carried_in_100_nm_grains_cm-1": {"50%": 50, "90%": 110}, "percent_of_heat_by_the_lowest_three_branches_in_100_nm_grains": 59, "lattice_thermal_diffusivity_mm2_per_s": 1.3, "isochoric_heat_capacity_MJ_per_m3_K": 1.2, "heat_carriers": {"median_free_path_nm": 10, "median_speed_km_per_s": 1.6, "median_lifetime_ps": 7.0, "percent_of_heat_capacity_that_carries_half_the_heat": 3.7}, "frequency_below_which_heat_is_carried_cm-1": {"50%": 45, "90%": 106}, "percent_of_heat_by_frequency_cm-1": {"0 to 20": 17, "20 to 40": 28, "40 to 60": 22, "60 to 80": 12, "80 to 100": 9, "100 to 120": 6, "120 to 140": 1, "over 140": 5}, "percent_of_heat_by_branch": {"1": 21, "2": 21, "3": 23, "4": 5, "5": 6, "6": 4, "7 to 21": 19}, "modes_that_carry_the_most_heat": [{"branch": 3, "at": "q = (1/11, 0, 0)", "equivalent_wavevectors": 2, "frequency_cm-1": 16, "speed_km_per_s": 3.8, "lifetime_ps": 77, "percent_of_heat": 2.6}, {"branch": 1, "at": "q = (0, 1/17, 1/9)", "equivalent_wavevectors": 4, "frequency_cm-1": 13, "speed_km_per_s": 1.9, "lifetime_ps": 93, "percent_of_heat": 1.6}, {"branch": 3, "at": "q = (0, 1/17, 0)", "equivalent_wavevectors": 2, "frequency_cm-1": 17, "speed_km_per_s": 3.7, "lifetime_ps": 29, "percent_of_heat": 1.1}, {"branch": 1, "at": "q = (1/11, 0, −1/9)", "equivalent_wavevectors": 2, "frequency_cm-1": 10, "speed_km_per_s": 1.8, "lifetime_ps": 120, "percent_of_heat": 1.1}, {"branch": 3, "at": "q = (0, 0, 1/9)", "equivalent_wavevectors": 2, "frequency_cm-1": 15, "speed_km_per_s": 3.0, "lifetime_ps": 42, "percent_of_heat": 1.1}, {"branch": 2, "at": "q = (1/11, 0, −1/9)", "equivalent_wavevectors": 2, "frequency_cm-1": 10, "speed_km_per_s": 1.8, "lifetime_ps": 99, "percent_of_heat": 0.9}, {"branch": 3, "at": "q = (1/11, 1/17, 0)", "equivalent_wavevectors": 4, "frequency_cm-1": 24, "speed_km_per_s": 3.7, "lifetime_ps": 15, "percent_of_heat": 0.9}, {"branch": 3, "at": "q = (1/11, 1/17, −1/9)", "equivalent_wavevectors": 4, "frequency_cm-1": 25, "speed_km_per_s": 3.6, "lifetime_ps": 14, "percent_of_heat": 0.8}], "heat_capacity_weighted_anharmonic_linewidth_percent_of_frequency": 3.6, "cubic_forces_at_classical_thermal_displacements_percent_of_harmonic": 27, "four_phonon_percent_of_heat_carrying_phonons_scattering": 11, "tunnelling_percent_of_conductivity": 10}, "ground_state": {"method": "r²SCAN+rVV10", "program": "dft", "energy_above_hull_meV_per_atom": 36, "magnetic_order": "none"}, "notes_on_the_results": {"notes": ["The direction of the lowest principal value lies 7° from the normal to a and b.", "The conductivity would be 13% higher without four-phonon scattering, and 1% lower in the relaxation-time approximation.", "Our own correction for the longest sound waves, which phono3py's mesh samples poorly, gives 6% of the conductivity.", "The grains' walls are taken to scatter every phonon. The conductivity in grains includes 0.15 W/(m K) of tunnelling, which was calculated again with the walls' scattering added to the modes' widths. The values by axis within one grain include tunnelling.", "Tunnelling isn't calculated again for the mean values without four-phonon scattering and with one isotope of each element, but is held at 0.15 W/(m K).", "By the fitted force constants, the lowest optical mode at Γ is 51 cm⁻¹, with 63% of its kinetic energy on Te (36% on Te1 and 27% on Te2), 22% on Sr and 12% on Y; and the lowest mode of the waves that double the cell, at q = (1/2, 0, 1/2), is 29 cm⁻¹, with 61% of its kinetic energy on Te (46% on Te2 and 16% on Te1), 28% on Sr and 11% on Sc. Under 40 cm⁻¹ the fit can be off by tens of cm⁻¹, and can hide a weak instability. A mode can be low because its atoms are heavy, so these shares needn't show which atom is held most loosely.", "A separate calculation of its harmonic spectrum, by frozen waves, found no imaginary mode at its own wavevectors."]}, "run_times": {"this_property": ["Drawing of randomly displaced supercells: 1 s on 4 vCPUs (AMD EPYC).", "r²SCAN+rVV10 single point, 124 runs: from 6 s (28 atoms, 2×2×2 k-mesh) to 23 s (35 atoms, 12 k-points) on 16 vCPUs, summing to 25 min.", "r²SCAN+rVV10 single point, 86 runs: from 16 s (21 atoms, 8 k-points) to 42 s (35 atoms, 4 k-points) on 4 vCPUs, summing to 38 min.", "r²SCAN DFPT permittivity and Born charges with their ground state (7 atoms, 168 k-points, 360-point k-mesh for the density and further k-points of its own for the field's response): 15 min on 4 vCPUs (AMD EPYC 7R43).", "phono3py and FourPhonon, phonon Boltzmann transport with three-phonon scattering and randomly sampled four-phonon processes, after a fit of force constants to given forces (7 atoms, 1,683 three-phonon q-points): 8.8 min on 16 vCPUs (AMD EPYC).", "Together these used 13 vCPU-hours."]}}